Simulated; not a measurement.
{"formula": "CaCuZn", "space_group": "C2/m", "property": "electric field gradients and quadrupole couplings", "method": {"name": "r²SCAN", "program": "dft", "known_error": "In our tests on 74 crystals, 83 quadrupole couplings of various elements lay typically 10% from the measured ones, and within 25% four times in five, though small ones can be far off."}, "notes": ["The gradients are for atoms at rest. Vzz is the tensor's principal value of largest size. A coupling is the size of eQVzz/h, for the isotope's tabulated quadrupole moment Q (Stone, IAEA, INDC(NDS)-0833, 2021)."], "caution": "Some of these results are doubtful; see the notes after them.", "values": {"sites": {"Ca": {"Vzz_1e21_V_per_m2": 0.66, "asymmetry": 0.21, "isotope": "43Ca", "quadrupole_coupling_size_MHz": 0.65, "highest_NQR_line_MHz": 0.139}, "Cu": {"Vzz_1e21_V_per_m2": 1.98, "asymmetry": 0.54, "Vzz_axis": "at 76° to its shortest bond (to Cu)", "isotope": "63Cu", "quadrupole_coupling_size_MHz": 10.6, "highest_NQR_line_MHz": 5.52}, "Zn": {"Vzz_1e21_V_per_m2": -1.33, "asymmetry": 0.66, "isotope": "67Zn", "quadrupole_coupling_size_MHz": 3.93, "highest_NQR_line_MHz": 1.1}}}, "structure": {"cell": {"a": 10.165, "b": 4.393, "c": 7.175, "beta": 133.36}, "sites": [["Ca", "4i", 0.056, 0, 0.3059], ["Cu", "4i", 0.3425, 0, 0.2787], ["Zn", "4i", 0.3276, 0, 0.9013]], "relaxed_in": "r²SCAN", "starting_structure": "a calculated one from the Alexandria database"}, "ground_state": {"method": "r²SCAN", "program": "dft", "energy_above_hull_meV_per_atom": 18, "magnetic_order": "none"}, "notes_on_the_results": {"notes": ["By Löwdin's projections, Cu's d orbitals hold 9.80 electrons, and dxy + dx²−y² − (dxz + dyz)/2 − dz² is 0.00, with z along the axis of Vzz. These counts move charge from anions to cations, so they compare only between sites with like neighbours, and to about 0.03 electron. A positive imbalance makes Vzz more positive, but uneven p orbitals, which aren't counted, often outweigh it.", "At Ca and Zn, a coarser mesh of k-points may change the gradient by up to a quarter, or by 0.04 × 10²¹ V/m² where it is small.", "The remaining notes are on the crystal's structure and ground state.", "Learned potentials relaxed some other structures of this formula and put them higher, and DFT didn't calculate them, so one may still be lower."]}, "run_times": {"this_property": ["r²SCAN single point with electric field gradients, 2 runs (6 atoms): 14 s (1,620 k-points) and 31 s (3,840 k-points) on 16 vCPUs (AMD EPYC).", "r²SCAN single point (6 atoms, 768 k-points): 34 s on 4 vCPUs (AMD EPYC).", "Together these used 14 vCPU-minutes."]}}